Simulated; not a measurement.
{"series": "B in place of the Si on the dangling bonds in a stack of Si₂N₂O on Si(001)", "what_changes": "the site", "about": "These values are gathered from the members' own records, and the series may have further members that aren't given here. A pair of members is compared in the methods that have both. The methods disagree on it if two put it in opposite orders, each by more than any stated margin, and it's otherwise too close to tell if one is within that margin. Signs are counted likewise. A percentage is null where the mean size is within the margin. Agreement between methods doesn't show that they're right.", "quantities": [{"quantity": "the energy that passivation takes up, in eV, with atoms exchanged with their elements and the Fermi level at mid-gap in Si", "methods_and_checks": ["Plane-wave PAW DFT, with waves that fade out about a cutoff of 510 eV and end at 561, the one k-point (¼, ¼, ¼) and 0.01 eV of Gaussian smearing. The meta-GGA r²SCAN and the screened hybrid HSE06 each relaxed all the atoms, at a fixed lattice. The learned potential PET-MAD proposed the forms. Each defect is in its lowest held charge, and a group such as OH is whole unless a note says otherwise. A layer's band edges are calculated apart, in the same functional on a k-mesh, and lined up by the potential at its inner atoms. They are the bulk material's, and lack a thin layer's confinement, though a monolayer's are those of the lone sheet. A crystal's have r²SCAN's shift from spin–orbit coupling, which nothing else has, and a glass's lie in the tails of its bands. Against 10 measured activation energies of H₂'s reaction with dangling bonds and of the H's loss, with zero-point terms, HSE06 was 0.35 eV off on average (16% of their size). That missed our marks, but beat predicting no change between like cases. The others' mean misses were: HISS 0.36 eV (17%), r²SCAN 0.39 eV (18%). At the Si and Ge of a channel, its barriers counted from H₂ in the gas were on average 0.33 eV too low (21%), and its energies to free an H atom 0.48 eV too high (18%). Some of the measured barriers count from H₂ dissolved in the oxide, which could move that first error by 0.1 eV (6%) either way. Those are all in Si, SiGe, SiC or SiO₂, and no other material's, passivant's or step's energy was checked. r²SCAN's anharmonic X–H stretches were on average 2.6% from 12 measured ones, some of them on free surfaces. That failed our check, as it did no better between like cases than predicting no change. Against 10 measured levels of dangling bonds at Si and SiC under SiO₂, HSE06 was 0.58 eV off on average (28% of the gap). That failed our check, as it did no better between like cases than predicting no change. On Si its +1/0 levels were on average 0.31 eV too low (28%), and its 0/−1 levels 0.13 eV too high (12%). On SiC those of a C adatom over a second-layer C, which may not be the measured centre, were 2.01 eV too high (62%). Against 46 measured levels of main-group defects in bulk crystals, placed in the middle of such stacks' channels, HSE06 gave a value for 43, and was 0.13 eV off on average (7% of the gap). That missed our marks, but beat predicting no change between like cases. Against 24 measured levels of transition metals placed likewise, HSE06 was 0.18 eV off on average (13% of the gap). That passed our check. Against 9 measured levels in insulators, which are less surely assigned, HSE06 gave a value for 7, and was 0.54 eV off on average (8% of the insulator's calculated gap), mostly too low. That missed our marks, but beat predicting no change between like cases. Against 36 measured valence offsets at insulators, HSE06 was 0.73 eV off on average (36% of their size), mostly too low. That missed our marks, but beat predicting no change between like cases. HSE06's isotropic hyperfine couplings were a median of 22% from 9 measured ones. That missed our marks, but beat predicting no change between like cases."], "members": [{"member": "a dangling bond on Si, backed by three Si, at H120, 1.0 Å into the Si from interface 2, Si(001) under Si₂N₂O", "HSE06": 0.93, "HISS": 1.04, "r²SCAN": 0.91}, {"member": "a dangling bond on Si, backed by two N and one O, at H176, 3.4 Å into the amorphous Si₂N₂O from interface 2, Si(001) under Si₂N₂O", "note": "At mid-gap HSE06 has the charge +1 when bare, and 0 with the passivant.", "HSE06": -0.3, "HISS": -0.19, "r²SCAN": -0.39}, {"member": "a dangling bond on Si, backed by two N and one O, at H178, 3.5 Å into the amorphous Si₂N₂O from interface 1, Si(001) under Si₂N₂O", "HSE06": -1.03, "HISS": -0.96, "r²SCAN": -0.83}], "agreement": {"margin": 0.05, "all methods": {"on_each_member's_sign": {"agree": 3, "disagree": 0}, "on_each_pair's_order": {"agree": 3, "disagree": 0}}, "HISS against HSE06": {"on_each_member's_sign": {"agree": 3, "disagree": 0}, "on_each_pair's_order": {"agree": 3, "disagree": 0}, "mean_difference": 0.0967, "mean_absolute_difference_as_percent_of_the_mean_size": 12.8, "mean_absolute_difference_in_changes_between_members_as_percent_of_their_mean_size": 2.0}, "r²SCAN against HSE06": {"on_each_member's_sign": {"agree": 3, "disagree": 0}, "on_each_pair's_order": {"agree": 3, "disagree": 0}, "mean_difference": 0.03, "mean_absolute_difference_as_percent_of_the_mean_size": 13.7, "mean_absolute_difference_in_changes_between_members_as_percent_of_their_mean_size": 14.8}}}]}